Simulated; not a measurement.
{"formula": "La2CoGeO6", "space_group": "R-3", "property": "effective masses", "method": {"name": "r²SCAN+U without spin–orbit coupling or phonons, as the bare bands' conductivity masses, averaged over each edge's carriers at 300 K", "program": "The DFT code and BoltzTraP2 26.3.1"}, "notes": ["A carrier's mass is the harmonic mean over directions.", "The distance to the next band is the least at one k-point, among the states within 0.1 eV of the edge.", "The masses are averaged over magnetic domains.", "The moments are held in their order, which a real crystal may have lost at 300 K. Another order, even of nearly the same energy, can halve or double a heavy mass.", "These masses can depend strongly on the U, and with the same U two codes differed by a quarter in one of our tests. Real carriers in such a crystal may hop as small polarons, which are left out.", "The remaining notes are on the crystal's structure and ground state.", "In our tests on oxides, the gap in r²SCAN with a U missed measured ones by 0.5 eV on average, and was about as often too wide as too narrow.", "r²SCAN+U can choose the wrong magnetic order, or give one to a crystal that really has none."], "caution": "Some of these results are doubtful; see the notes after them.", "structure": {"cell": {"a": 5.563, "c": 13.357}, "sites": [["La", "6c", 0, 0, 0.2515], ["Co", "3a", 0, 0, 0], ["Ge", "3b", 0, 0, 0.5], ["O", "18f", 0.0189, 0.4431, 0.2474]], "relaxed_in": "r²SCAN+U (U = 2.3 eV on Co)", "starting_structure": "a calculated one from the Alexandria database"}, "values": {"electron_mass_mₑ": 18, "electron_masses_by_direction_mₑ": {"in the ab plane": 23, "along c": 12}, "electron_density_of_states_mass_mₑ": 12, "effective_density_of_conduction_states_at_300_K_per_cm3": 1.1e+21, "distance_to_the_next_conduction_band_of_its_spin_eV": 0.75, "hole_mass_mₑ": 3.3, "hole_masses_by_direction_mₑ": {"in the ab plane": 3.1, "along c": 3.7}, "hole_density_of_states_mass_mₑ": 5.2, "effective_density_of_valence_states_at_300_K_per_cm3": 3e+20, "distance_to_the_next_valence_band_of_its_spin_eV": 0.01}, "ground_state": {"method": "r²SCAN+U", "program": "dft", "energy_above_hull_meV_per_atom": 0, "magnetic_order": "antiferromagnetic"}, "notes_on_the_results": {"notes": ["The magnetic cell is twice as large as the crystal's primitive cell. That folds the bands, so the next band can be the same one, brought from another wavevector."], "on_the_method": {"known_error": "We have no test on magnets or on bands as narrow as its electrons' and holes', whose masses depend strongly on the functional and the U, and whose real carriers often hop as small polarons."}}, "run_times": {"this_property": ["r²SCAN+U single point with band energies, 5 runs (20 atoms, 200 k-points, spin-polarised): from 26 s (bands at 110 k-points) to 4.5 min (bands at 298 k-points) on 16 vCPUs, summing to 7.9 min.", "BoltzTraP2, band interpolation and Boltzmann transport (20 atoms, 8 bands, 629 irreducible k-points): 8 s on 4 vCPUs (Intel Xeon).", "Together these used 2.1 vCPU-hours."]}}